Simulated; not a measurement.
{"formula": "Ca3Zn9Si2", "space_group": "Immm", "property": "Bader charges", "method": {"name": "r²SCAN, with Bader's analysis of the density", "program": "our DFT code", "known_error": "In our tests on over 100 crystals, our DFT code's and VASP's mean charges of an element differed by 0.01 e in the median, and by about 0.3 e at most, in perchlorates, where our DFT code's match a calculation with all the electrons."}, "notes": ["Sites are numbered by element in the order of the structure's list, and are given only where an element's atoms differ by 0.05 e or more.", "A Bader charge is not an oxidation state: in a salt it's usually smaller, and in an alloy it also counts how the atoms share the space.", "Our own script averages the atoms' charges, and gives any maximum of the density on a bond between two like atoms of a non-metal or metalloid to those atoms.", "Electrons between the atoms, as in an electride, count as an atom's unless the density has a maximum there."], "structure": {"cell": {"a": 4.194, "b": 9.716, "c": 12.325}, "sites": [["Ca", "2a", 0, 0, 0], ["Ca", "4i", 0, 0, 0.3106], ["Zn", "2d", 0.5, 0, 0.5], ["Zn", "8l", 0, 0.28, 0.1327], ["Zn", "8l", 0, 0.3672, 0.3345], ["Si", "4h", 0, 0.216, 0.5]], "relaxed_in": "r²SCAN", "starting_structure": "a calculated one from the Alexandria database"}, "values": {"mean_charges_e": {"Ca": 1.35, "Zn": -0.29, "Si": -0.72}, "charges_of_unlike_sites_e": {"Zn1": -0.17, "Zn2": -0.25, "Zn3": -0.37}, "mean_basin_volumes_Å3": {"Ca": 13.6, "Zn": 18.5, "Si": 21.7}}, "ground_state": {"method": "r²SCAN", "program": "our DFT code", "energy_above_hull_meV_per_atom": 126, "magnetic_order": "none"}, "run_times": {"this_property": ["Our DFT code, r²SCAN single point with Bader charges (14 atoms, 375 k-points): 16 s on 16 vCPUs (AMD EPYC)."]}}